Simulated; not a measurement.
{"formula": "Rb2BiInTe4", "space_group": "I-42m", "property": "relaxed structure and formation energy", "method": {"name": "r²SCAN+rVV10", "program": "dft"}, "notes": ["A learned potential took the relaxation's first steps, and DFT finished it. No distortion of lower symmetry was looked for, except any that an order of spins or orbitals brings, so the crystal may be unstable against one.", "The values with spin–orbit coupling rest on a further run, with no atom moved. All the others leave it out. In our tests on four compounds of Pb, formation energies lay 0.12 eV per atom below measured enthalpies on average without the coupling, and 0.03 below with it.", "The hull is built from a list of measured and predicted phases of these elements, in the same method. Most of those were relaxed by a learned potential and then loosely by DFT, which in a few left the potential's cell as it was.", "Without spin–orbit coupling, which lowers free atoms of Tl, Pb, Bi and Po, the cohesive energy is too high.", "The formation energy is relative to bcc Rb, rhombohedral Bi, fcc In and trigonal Te.", "Our list of phases has no other structure of this formula, so none was compared.", "Without spin–orbit coupling, the gap in r²SCAN+rVV10 of a compound of Pb, Bi or Po can be far wider than the real one, as it is in PbTe and Bi₂Te₃.", "With spin–orbit coupling a gap in r²SCAN+rVV10 is usually too narrow, so it needn't be nearer the real one than the gap without."], "values": {"formation_energy_eV_per_atom": -0.76, "energy_above_hull_meV_per_atom": 51, "cohesive_energy_eV_per_atom": 2.87, "band_gap_eV": 0.84, "gap_is_direct": false, "least_direct_gap_eV": 1.51, "density_g_per_cm3": 5.61, "volume_Å3_per_atom": 37.21, "magnetic_order": "none", "formation_energy_with_spin_orbit_eV_per_atom": -0.737, "band_gap_with_spin_orbit_eV": 0.43, "least_direct_gap_with_spin_orbit_eV": 1.15, "dimensions_of_bonding": 3, "is_polar": false, "nearest_neighbours_Å": {"In–Te": 2.84, "Bi–Te": 3.04, "Rb–Te": 3.69}, "neighbours": {"Rb": "8 Te (4 at 3.69 and 4 at 3.84 Å) and 2 Rb at 3.83 Å", "Bi": "4 Te at 3.04 Å [BiTe₄ tetrahedron, angles 94 to 118°]", "In": "4 Te at 2.84 Å [InTe₄ tetrahedron, angles 103 to 113°]", "Te": "1 In at 2.84 Å, 1 Bi at 3.04 Å (In–Te–Bi 81°) and 4 Rb (2 at 3.69 and 2 at 3.84 Å)"}, "shortest_distances_of_other_pairs_Å": {"Bi–In": 3.83}, "lowest_mixture_of_other_formulas": [{"formula": "RbBiTe2", "space_group": "R-3m", "share_of_atoms": 0.5, "formation_energy_eV_per_atom": -0.727, "structure_is_by_analogy": true}, {"formula": "RbInTe2", "space_group": "I4/mcm", "share_of_atoms": 0.5, "formation_energy_eV_per_atom": -0.895, "structure_is_from": "the Materials Project"}], "energy_above_that_mixture_meV_per_atom": 51}, "structure": {"cell": {"a": 8.82, "c": 7.652}, "sites": [["Rb", "4c", 0, 0.5, 0], ["Bi", "2a", 0, 0, 0], ["In", "2b", 0, 0, 0.5], ["Te", "8i", 0.1787, 0.1787, 0.2698]], "relaxed_in": "r²SCAN+rVV10", "before_relaxation": {"source": "a calculated one from the Alexandria database", "space_group": "I-42m", "cell": {"a": 9.063, "c": 7.759}, "sites": [["Rb", "4c", 0, 0.5, 0], ["Bi", "2a", 0, 0, 0], ["In", "2b", 0, 0, 0.5], ["Te", "8i", 0.175, 0.175, 0.2688]]}}, "notes_on_the_results": {"notes": ["Through its 4 Te, Bi shares edges with 2 In. Through its 4 Te, In shares edges with 2 Bi. That count leaves out Rb.", "No moments survive from a start with parallel spins.", "The band gap is indirect, from a point near k = (0, 0, 0.2) to a point near k = (0.33, 0, 0.6). The least direct gap lies at the zone-boundary point k = (0.5, 0, 0.5). Here k is in the reciprocal axes of the conventional cell."], "on_the_method": {"known_error": "On compounds with a large volume per atom in our tests, it missed measured formation enthalpies by 0.06 eV per atom and volumes by 1.7% on average. Its competing phases and elements may have used any of our builds. Put on one zero, their energies agreed within 0.13 meV per atom in nine of ten, but about one magnetic run in fifty ended in another state."}}, "run_times": {"relaxation_and_ground_state": ["The learned potential PET-MAD, first guess at the structure, which DFT may not use (8 atoms): 11 s on 4 vCPUs (AMD EPYC).", "r²SCAN+rVV10 single point, 2 runs (8 atoms): 11 s (45 k-points) and 15 s (3×3×3 k-mesh, spin-polarised) on 4 vCPUs (Intel Xeon).", "r²SCAN+rVV10 relaxation (8 atoms, 3×3×3 k-mesh, 6 steps): 31 s on 4 vCPUs (Intel Xeon).", "r²SCAN+rVV10 relaxation (8 atoms, 5×5×5 k-mesh, 5 steps): 13 s on 16 vCPUs (Intel Xeon).", "r²SCAN+rVV10 single point with band energies, 2 runs (8 atoms, 72 k-points): 33 s (bands at 29 k-points) and 45 s (bands at 52 k-points) on 4 vCPUs (Intel Xeon).", "r²SCAN+rVV10+SOC single point with band energies, 2 runs (8 atoms, 45 k-points): 21 s (bands at 11 k-points) and 36 s (with a search for the band edges over many further k-points) on 16 vCPUs (Intel Xeon).", "Together these used 28 vCPU-minutes."]}}